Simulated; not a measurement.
{"material": "amorphous SiO₂/largely crystalline HfO₂ with an oxide layer of 50% Al and 50% B", "family": "dipole layers between amorphous silica and largely crystalline hafnia", "design": {"dopant": "Al", "codopant": "B", "share": 50}, "added_cations_1e14_per_cm2": {"Al": 3.63, "B": 3.63}, "method": "Learned potentials made this structure. NEP89 quenched the two films, and PET-MAD relaxed them, and then, with every mass set to 25 u, melted the middle of the stack at 5000 K, held it at 3200 K for 4.5 ps, cooled it to 1400 K in 9 ps and then to 100 K, and relaxed it. r²SCAN at 500 eV (PAW, Γ point, dipole correction) then relaxed it for up to 12 steps, towards 0.12 eV/Å. Atoms tagged 0 stayed where the potentials put them, and those tagged 2 moved as one body. The undoped stacks' and crystalline oxides' values were calculated beforehand in the DFT code, with the same PAW files. A threshold shift is the vacuum step of a blank, which is the same stack with a layer of HfO₂, less this stack's.", "check_against_measurements": "This method missed its check: for six elements, differences between mean shifts were 0.32 V off, where 0.25 was allowed and predicting no change gives 0.44. That supports a large change's direction, and not its size. The other quantities are unchecked. Measured with Al alone, in other stacks: +40 mV for each 10¹⁴/cm² (Suarez-Segovia et al., IEEE Electron Device Letters), and +0.12 V for 0.56 nm of its oxide (Zheng et al., IEEE Transactions on Electron Devices, 2022). No measured shift was compared for B.", "limits": "There is no silicon channel, gate metal or fixed charge, and the layer was put at the interface by hand. The potentials have no explicit long-range electrostatics. PET-MAD's energies favour large dipoles more than r²SCAN's do, so it probably exaggerates differences between layers. The slab's free faces can set its gap. The melt's height is fixed by an assumed volume for each oxide, which the added thickness mostly repeats.", "note": "This is one small glass. Its step scatters from glass to glass by 0.6 to 1.2 V, depending on the layer, so only the mean of many is a prediction. A state's shares are as the DFT code divides it among the atoms, and another division would give other shares.", "zero_of_the_shifts": "The blank only adds HfO₂ to HfO₂, which should shift nothing, yet its vacuum step lies 0.26 ± 0.05 V from that of the stack with no layer, for an unknown cause. So the zero of these shifts is unsure by about that much, and those from the blank were mostly more negative than the measured ones.", "threshold_shift_of_all_cells_V": {"mean": 0.003, "standard_error": 0.094, "cells": 128, "mean_from_the_stack_with_no_layer": 0.268}, "r2SCAN": {"vacuum_step_hafnia_less_silica_eV": -2.793, "slab_gap_eV": 3.257, "highest_filled_state_shares": {"O": 0.96, "Si": 0.03, "Hf": 0.0, "Al": 0.01, "B": 0.0}, "lowest_empty_state_shares": {"O": 0.39, "Si": 0.0, "Hf": 0.61, "Al": 0.0, "B": 0.0}, "threshold_shift_V": 1.817, "largest_force_left_eV_per_angstrom": 0.093, "dopants": {"Al": {"effective_coordination_number": 3.87, "oxygen_bond_angstrom": 1.762, "share_of_its_oxygens_on_Si": 0.43, "share_of_its_oxygens_on_Hf": 0.36}, "B": {"effective_coordination_number": 2.9, "oxygen_bond_angstrom": 1.37, "share_of_its_oxygens_on_Si": 0.27, "share_of_its_oxygens_on_Hf": 0.36}}, "Si_O_Si_bridges": 44, "oxygens_on_one_Si": 8, "O_O_bonds": 0}, "structure_from_the_learned_potentials": {"cell_angstrom": [10.5, 10.5, 29.0], "elements": "O O O O O O Si O Si Si Si O O O O O Si Si Si O O O O O O Si Si Si O O O Si O O O O Si O O O O Si O O O O Si Si O O Si Si O O Si O O O O O Si Si Si Si O O O Si O O O Si O O Hf O O Hf O Hf O O O Hf O Hf O O O O Hf O Hf Hf Hf Hf O O O O O O Hf O O O Hf O Hf O O O O Hf O O Hf Hf O O O Hf O O Hf O Hf O O O Hf Hf O O O Hf Hf O O O O Hf O O O Al O O O O O O O B Al B O O O O Al Al B B", "tags": "10111001101101000101001001100010000101111001000010001111001111100101010121112212222122111221211121121122211112112222121221122112211122122111222111111111111111111111", "positions_angstrom": [[7.534, 2.422, 10.01], [5.072, 6.774, 6.659], [4.382, 6.615, 10.723], [5.84, 2.206, 12.036], [9.589, 9.622, 12.338], [7.881, 7.636, 6.322], [1.552, 8.604, 6.664], [5.656, 8.912, 10.66], [4.274, 5.18, 9.971], [4.148, 9.952, 6.497], [8.971, 2.716, 12.532], [3.167, 4.233, 10.708], [2.979, 3.093, 6.566], [3.675, 0.862, 13.113], [3.766, 5.393, 8.389], [9.77, 1.144, 8.754], [4.413, 2.364, 6.798], [4.677, 7.98, 11.586], [8.202, 1.289, 9.157], [5.694, 4.338, 10.248], [1.189, 4.68, 8.148], [5.832, 3.13, 6.49], [1.506, 0.268, 12.278], [2.469, 7.542, 7.529], [9.342, 5.638, 5.6], [0.395, 6.003, 11.381], [3.067, 10.474, 11.878], [9.357, 4.074, 6.047], [6.7, 7.83, 8.513], [0.802, 9.751, 7.528], [1.12, 6.677, 10.046], [0.252, 5.694, 9.009], [4.373, 0.968, 5.949], [9.897, 6.681, 8.008], [2.63, 5.498, 6.066], [8.101, 8.004, 10.818], [3.447, 0.871, 8.951], [7.866, 3.817, 11.956], [0.446, 9.997, 10.17], [8.058, 1.638, 13.354], [9.969, 6.97, 12.289], [7.42, 2.819, 6.769], [1.883, 1.278, 8.767], [1.108, 4.789, 20.041], [0.444, 3.66, 5.959], [4.423, 2.023, 8.386], [1.805, 4.212, 6.691], [0.62, 0.262, 8.767], [9.877, 3.614, 13.481], [3.784, 10.035, 8.089], [9.432, 7.019, 6.468], [6.34, 7.835, 6.936], [3.321, 8.892, 11.775], [10.033, 4.99, 10.328], [7.051, 8.78, 9.853], [1.48, 5.277, 12.358], [8.34, 2.939, 5.361], [7.462, 1.465, 7.703], [4.078, 4.712, 13.141], [3.632, 0.652, 10.524], [6.454, 1.476, 13.39], [8.834, 8.171, 12.286], [2.765, 4.277, 12.286], [3.541, 6.37, 7.114], [8.438, 3.956, 7.445], [7.667, 10.281, 9.601], [2.795, 9.296, 5.791], [6.629, 3.267, 11.042], [5.598, 9.187, 6.371], [9.877, 1.686, 11.585], [0.24, 7.899, 5.925], [0.041, 0.168, 11.605], [7.765, 3.076, 21.62], [0.39, 1.168, 16.355], [2.629, 6.449, 19.455], [4.168, 6.547, 17.927], [7.765, 10.078, 21.621], [3.927, 1.323, 22.118], [0.891, 6.927, 18.592], [1.261, 6.572, 23.213], [7.809, 1.325, 23.578], [10.293, 6.574, 21.819], [10.292, 3.074, 21.821], [7.692, 3.06, 19.404], [2.556, 4.822, 23.589], [1.262, 3.072, 23.213], [3.326, 8.326, 19.921], [3.727, 10.153, 17.917], [8.921, 1.237, 19.9], [7.808, 4.824, 23.576], [6.516, 3.071, 23.208], [5.999, 2.737, 14.579], [9.179, 4.823, 22.105], [2.378, 3.264, 19.507], [4.984, 4.57, 17.694], [7.55, 10.046, 19.457], [0.115, 1.322, 23.634], [8.839, 6.541, 18.104], [6.362, 8.13, 19.126], [5.369, 1.321, 23.639], [8.852, 10.037, 17.874], [5.249, 7.757, 13.05], [1.262, 10.071, 23.214], [0.115, 4.823, 23.635], [2.515, 6.576, 21.632], [6.349, 2.834, 17.819], [10.293, 5.029, 18.474], [6.465, 4.959, 19.09], [5.082, 1.331, 18.445], [10.291, 10.072, 21.822], [0.78, 9.714, 18.599], [3.717, 1.308, 20.021], [5.04, 10.072, 21.826], [6.516, 6.571, 23.207], [2.556, 1.326, 23.59], [5.368, 8.321, 23.638], [5.06, 8.555, 17.56], [9.179, 1.323, 22.106], [10.37, 7.732, 16.105], [2.514, 3.077, 21.63], [7.766, 6.576, 21.62], [7.549, 6.579, 19.581], [5.732, 8.406, 15.798], [2.556, 8.324, 23.587], [3.928, 8.322, 22.116], [8.865, 8.375, 19.957], [9.972, 8.281, 17.949], [5.369, 4.822, 23.638], [7.808, 8.324, 23.575], [8.859, 4.812, 20.013], [2.471, 10.184, 19.497], [10.185, 1.092, 18.195], [0.114, 8.321, 23.635], [5.04, 3.072, 21.826], [3.838, 2.95, 18.068], [6.516, 10.071, 23.208], [9.179, 8.322, 22.105], [1.707, 4.414, 17.785], [6.227, 10.268, 17.889], [6.456, 1.355, 19.887], [5.04, 6.571, 21.824], [3.927, 4.822, 22.117], [2.514, 10.078, 21.631], [3.784, 4.801, 19.925], [1.298, 1.565, 19.284], [6.278, 8.721, 14.093], [2.328, 2.856, 12.953], [10.026, 5.339, 16.18], [8.18, 3.293, 15.625], [6.161, 4.654, 15.801], [7.86, 8.159, 13.546], [1.579, 6.166, 15.436], [9.414, 3.099, 18.188], [2.697, 1.705, 13.596], [4.83, 4.248, 14.587], [0.331, 6.486, 15.828], [2.199, 1.373, 14.838], [6.113, 10.497, 13.816], [0.934, 3.273, 15.509], [3.715, 4.332, 15.9], [9.747, 3.902, 15.162], [2.016, 4.602, 16.057], [1.178, 1.894, 15.552], [6.911, 3.52, 15.428]]}, "structure_after_r2SCAN": {"cell_angstrom": [10.5, 10.5, 29.0], "elements": "O O O O O O Si O Si Si Si O O O O O Si Si Si O O O O O O Si Si Si O O O Si O O O O Si O O O O Si O O O O Si Si O O Si Si O O Si O O O O O Si Si Si Si O O O Si O O O Si O O Hf O O Hf O Hf O O O Hf O Hf O O O O Hf O Hf Hf Hf Hf O O O O O O Hf O O O Hf O Hf O O O O Hf O O Hf Hf O O O Hf O O Hf O Hf O O O Hf Hf O O O Hf Hf O O O O Hf O O O Al O O O O O O O B Al B O O O O Al Al B B", "tags": "10111001101101000101001001100010000101111001000010001111001111100101010121112212222122111221211121121122211112112222121221122112211122122111222111111111111111111111", "positions_angstrom": [[7.536, 2.431, 10.001], [5.072, 6.774, 6.659], [4.37, 6.643, 10.684], [5.86, 2.242, 12.017], [9.612, 9.595, 12.338], [7.881, 7.636, 6.322], [1.552, 8.604, 6.664], [5.645, 8.947, 10.616], [4.291, 5.201, 9.948], [4.148, 9.952, 6.497], [8.998, 2.721, 12.462], [3.189, 4.236, 10.666], [2.979, 3.093, 6.566], [3.708, 0.834, 13.099], [3.766, 5.393, 8.389], [9.77, 1.144, 8.754], [4.413, 2.364, 6.798], [4.658, 8.016, 11.527], [8.202, 1.289, 9.157], [5.719, 4.38, 10.236], [1.189, 4.68, 8.148], [5.832, 3.13, 6.49], [1.495, 0.3, 12.282], [2.469, 7.542, 7.529], [9.342, 5.638, 5.6], [0.399, 5.994, 11.368], [3.045, 10.486, 11.864], [9.357, 4.074, 6.047], [6.7, 7.83, 8.513], [0.802, 9.751, 7.528], [1.109, 6.689, 10.045], [0.252, 5.694, 9.009], [4.373, 0.968, 5.949], [9.897, 6.681, 8.008], [2.63, 5.498, 6.066], [8.092, 8.005, 10.818], [3.447, 0.871, 8.951], [7.892, 3.842, 11.926], [0.459, 9.981, 10.163], [8.091, 1.678, 13.33], [9.964, 6.94, 12.293], [7.42, 2.819, 6.769], [1.883, 1.278, 8.767], [1.075, 4.796, 19.852], [0.444, 3.66, 5.959], [4.423, 2.023, 8.386], [1.805, 4.212, 6.691], [0.62, 0.262, 8.767], [9.967, 3.603, 13.364], [3.784, 10.035, 8.089], [9.432, 7.019, 6.468], [6.34, 7.835, 6.936], [3.29, 8.906, 11.73], [10.043, 4.974, 10.328], [7.054, 8.785, 9.84], [1.507, 5.281, 12.334], [8.34, 2.939, 5.361], [7.462, 1.465, 7.703], [4.141, 4.834, 13.034], [3.625, 0.675, 10.527], [6.488, 1.528, 13.367], [8.84, 8.155, 12.274], [2.82, 4.321, 12.239], [3.541, 6.37, 7.114], [8.438, 3.956, 7.445], [7.681, 10.28, 9.605], [2.795, 9.296, 5.791], [6.645, 3.3, 11.017], [5.598, 9.187, 6.371], [9.852, 1.65, 11.525], [0.24, 7.899, 5.925], [0.044, 0.148, 11.59], [7.747, 3.101, 21.398], [0.364, 1.272, 16.146], [2.595, 6.456, 19.225], [4.158, 6.578, 17.761], [7.746, 10.102, 21.399], [3.908, 1.348, 21.896], [0.835, 7.001, 18.442], [1.243, 6.597, 22.991], [7.79, 1.35, 23.356], [10.275, 6.599, 21.597], [10.274, 3.098, 21.599], [7.694, 3.107, 19.182], [2.538, 4.847, 23.367], [1.243, 3.097, 22.991], [3.303, 8.35, 19.69], [3.69, 10.196, 17.702], [8.917, 1.274, 19.688], [7.79, 4.849, 23.354], [6.498, 3.096, 22.986], [6.054, 2.834, 14.51], [9.16, 4.848, 21.883], [2.368, 3.294, 19.301], [4.97, 4.61, 17.54], [7.53, 10.078, 19.236], [0.097, 1.347, 23.412], [8.817, 6.581, 17.868], [6.342, 8.17, 18.961], [5.351, 1.346, 23.417], [8.821, 10.087, 17.655], [5.249, 7.815, 12.986], [1.244, 10.096, 22.992], [0.096, 4.848, 23.413], [2.497, 6.6, 21.41], [6.349, 2.881, 17.608], [10.29, 5.094, 18.268], [6.465, 4.981, 18.931], [5.072, 1.364, 18.221], [10.273, 10.097, 21.6], [0.757, 9.769, 18.364], [3.714, 1.325, 19.805], [5.021, 10.097, 21.604], [6.497, 6.596, 22.985], [2.538, 1.35, 23.368], [5.35, 8.346, 23.416], [5.003, 8.577, 17.411], [9.16, 1.348, 21.884], [10.422, 7.825, 15.896], [2.495, 3.102, 21.408], [7.748, 6.601, 21.398], [7.539, 6.618, 19.361], [5.74, 8.378, 15.699], [2.538, 8.349, 23.365], [3.91, 8.347, 21.894], [8.853, 8.405, 19.739], [9.944, 8.333, 17.722], [5.35, 4.847, 23.416], [7.79, 8.348, 23.353], [8.858, 4.869, 19.798], [2.454, 10.217, 19.265], [10.174, 1.123, 17.981], [0.096, 8.346, 23.413], [5.021, 3.097, 21.604], [3.82, 2.978, 17.864], [6.497, 10.096, 22.986], [9.161, 8.347, 21.883], [1.818, 4.634, 17.64], [6.196, 10.283, 17.703], [6.45, 1.397, 19.661], [5.022, 6.596, 21.602], [3.908, 4.847, 21.895], [2.495, 10.103, 21.409], [3.783, 4.818, 19.727], [1.302, 1.605, 19.046], [6.293, 8.76, 14.019], [2.477, 2.9, 12.96], [10.14, 5.43, 15.992], [8.247, 3.424, 15.508], [6.23, 4.782, 15.683], [7.868, 8.148, 13.538], [1.685, 6.306, 15.262], [9.431, 3.156, 17.992], [2.828, 1.75, 13.606], [4.92, 4.379, 14.459], [0.424, 6.596, 15.629], [2.361, 1.479, 14.878], [6.156, 10.554, 13.835], [1.022, 3.379, 15.419], [3.781, 4.43, 15.75], [9.824, 3.964, 15.023], [2.094, 4.742, 15.894], [1.258, 2.003, 15.459], [6.972, 3.634, 15.334]]}, "run_times": ["melt and quench of 2 cells with the learned potential PET-MAD, 64 runs (164 atoms): 2,103 to 6,297 s each on 4 vCPUs (AMD EPYC, Intel Xeon).", "r²SCAN relaxation, 128 runs (164 atoms): 118 to 925 s each on 16 vCPUs (AMD EPYC, Intel Xeon).", "HSE06 single point, 4 runs (164 atoms): 369 to 558 s each on 16 vCPUs (AMD EPYC)."]}